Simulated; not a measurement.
{"formula": "Y2NpO6", "space_group": "P4_2/mnm", "property": "band gap", "method": {"name": "HSE06, without phonons or spin–orbit coupling", "program": "dft", "known_error": "We have no test on such magnets, and in our tests on four magnetic dioxides of actinides HSE06 missed the measured gap by 0.3 eV on average."}, "notes": ["Spin–orbit coupling, which is left out, splits a partly filled f shell, and may change this gap markedly.", "The remaining notes are on the crystal's structure and ground state.", "A partly filled 5f shell has several states in r²SCAN, and a calculation can end in one that is up to 0.1 eV per atom above the lowest, with another gap and another ranking of the magnetic orders.", "The ground state's moments on neptunium are the spins alone, without the orbital moments that spin–orbit coupling brings. The real moments on neptunium, and their order, may be quite different, or they may vanish.", "r²SCAN puts the filled 5f levels of neptunium too high and the empty ones too low, so the real gap may be much wider than r²SCAN's, as it was by 1.5 to 2 eV in our tests of three dioxides.", "r²SCAN can choose the wrong magnetic order, or give one to a crystal that really has none."], "caution": "The crystal's structure or ground state is in some doubt; see the notes after the results.", "values": {"band_gap_eV": 3.72, "gap_type": "direct", "valence_top_at": "Γ", "conduction_bottom_at": "Γ", "least_direct_gap_eV": 3.72, "band_gap_with_spin_orbit_eV": null}, "structure": {"cell": {"a": 5.045, "c": 10.355}, "sites": [["Y", "4e", 0, 0, 0.3338], ["Np", "2a", 0, 0, 0], ["O", "4f", 0.2906, 0.2906, 0], ["O", "8j", 0.3149, 0.3149, 0.3456]], "relaxed_in": "r²SCAN", "starting_structure": "a calculated one from the Alexandria database"}, "ground_state": {"method": "r²SCAN", "program": "dft", "energy_above_hull_meV_per_atom": 0, "band_gap_eV": 2.04, "band_gap_with_spin_orbit_eV": 1.79, "magnetic_order": "ferromagnetic", "kind_of_order_is_decided_in_this_method": false}, "notes_on_the_results": {"notes": ["Both edges belong to the majority spin.", "HSE06 with spin–orbit coupling isn't set up here for magnets. The change that the coupling makes in r²SCAN would leave a gap of 3.46 eV, but what it does to this partly filled shell there needn't hold in HSE06.", "The remaining notes are on the crystal's structure and ground state.", "The magnetic order is undecided, since the lowest states are too close to rank with confidence."]}, "run_times": {"this_property": ["HSE06 single point with band energies, 2 runs (18 atoms, 32 k-points, bands at 2 k-points, spin-polarised): 2.5 to 2.8 min each on 16 vCPUs (Intel Xeon).", "PBEsol+U single point, 2 runs (18 atoms, 8 k-points, spin-polarised): 13 to 14 s each on 4 vCPUs (Intel Xeon).", "PBEsol+U search for the lowest filling of the orbitals (18 atoms, 8 k-points, spin-polarised, light settings): 32 s on 4 vCPUs (Intel Xeon).", "Together these used 89 vCPU-minutes."]}}